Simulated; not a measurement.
{"formula": "La3Pd2Cu", "space_group": "P4/mmm", "property": "electric field gradients and quadrupole couplings", "method": {"name": "r²SCAN", "program": "our DFT code", "known_error": "In our tests on 74 crystals, 83 quadrupole couplings of various elements lay typically 10% from the measured ones, and within 25% four times in five, though small ones can be far off."}, "notes": ["The gradients are for atoms at rest. Vzz is the tensor's principal value of largest size. A coupling is the size of eQVzz/h, for the isotope's tabulated quadrupole moment Q (Stone, IAEA, INDC(NDS)-0833, 2021). A site's number counts its element's sites in the structure's order.", "The gradient at Pd is what is left of large parts that cancel. In our repeats of gradients over 0.3 × 10²¹ V/m² that passed our other checks, our DFT code's and VASP's sizes differed by over a quarter at 3 of 36 sites of Pd and 12 of 55 of Pt."], "caution": "Some of these results are doubtful; see the notes after them.", "structure": {"cell": {"a": 3.672, "c": 10.924}, "sites": [["La", "1a", 0, 0, 0], ["La", "2g", 0, 0, 0.3352], ["Pd", "2h", 0.5, 0.5, 0.1677], ["Cu", "1d", 0.5, 0.5, 0.5]], "relaxed_in": "r²SCAN", "starting_structure": "a calculated one from the Alexandria database"}, "values": {"sites": {"La1": {"Vzz_1e21_V_per_m2": 1.44, "asymmetry": 0.0, "isotope": "139La", "quadrupole_coupling_size_MHz": 7.2, "highest_NQR_line_MHz": 1.54}, "La2": {"Vzz_1e21_V_per_m2": 0.49, "asymmetry": 0.0, "isotope": "139La", "quadrupole_coupling_size_MHz": 2.44, "highest_NQR_line_MHz": 0.523}, "Pd": {"Vzz_1e21_V_per_m2": -1.61, "asymmetry": 0.0, "isotope": "105Pd", "quadrupole_coupling_size_MHz": 25.7, "highest_NQR_line_MHz": 7.71}, "Cu": {"Vzz_1e21_V_per_m2": 1.52, "asymmetry": 0.0, "Vzz_axis": "along c", "isotope": "63Cu", "quadrupole_coupling_size_MHz": 8.07, "highest_NQR_line_MHz": 4.03}}}, "ground_state": {"method": "r²SCAN", "program": "our DFT code", "energy_above_hull_meV_per_atom": 72, "magnetic_order": "none"}, "notes_on_the_results": {"notes": ["By Löwdin's projections, Cu's d orbitals hold 9.70 electrons, and dxy + dx²−y² − (dxz + dyz)/2 − dz² is −0.01, with z along the axis of Vzz. These counts move charge from anions to cations, so they compare only between sites with like neighbours, and to about 0.03 electron. A positive imbalance makes Vzz more positive, but uneven p orbitals, which aren't counted, often outweigh it.", "At La1, La2 and Pd, a coarser mesh of k-points may change the gradient by up to a quarter, or by 0.04 × 10²¹ V/m² where it is small.", "The remaining notes are on the crystal's structure and ground state.", "Another structure of this formula, one built by analogy with a form of Dy₃NiPd₂, in space group P2_1/m, lies 62 meV per atom below the crystal."]}, "run_times": {"this_property": ["Our DFT code, r²SCAN single point with electric field gradients (6 atoms, 2,560 k-points): 17 s on 16 vCPUs (Intel Xeon).", "Our DFT code, r²SCAN single point with electric field gradients (6 atoms, 1,152 k-points): 39 s on 4 vCPUs (Intel Xeon).", "Our DFT code, r²SCAN single point (6 atoms, 588 k-points): 24 s on 4 vCPUs (Intel Xeon).", "Together these used 8.7 vCPU-minutes."]}}